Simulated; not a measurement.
{"formula": "In3AlAs4", "space_group": "P-43m", "property": "a dopant's or impurity's charge states, levels and formation energy", "of": {"defect": "B on Al's site"}, "series": ["Guests on Al's site in In3AlAs4 (P-43m)", "B on Al's site in different crystals"], "results": {"r²SCAN+rVV10": {"method": {"name": "r²SCAN+rVV10 supercell at one k-point, searched from several starting structures in PBEsol, corrected for its size, and set against HSE06's band edges, with the energies of the states that are stable or nearly so from a larger supercell of 96 atoms at four k-points", "program": "VASP 6.6.1 for the supercells and the alignment of the band edges, and our DFT code for the host's permittivities, gap in HSE06 and competing phases, with our own scripts for the search, the relaxations and the size correction", "known_error": "As it's run here, against 16 measured levels of s and p elements on a site (12 in Si or Ge), this method was 0.09 eV off on average, or 7% of the gap (34% at worst), where guessing mid-gap is 31% off. That passed our mark. It gave no value for 2 more. The tests of the method as it's run here weren't blind: the calculation, and our rules for which values count, were refined after results on those cases had been seen, though nothing was fitted to them. Formation energies were checked only for 8 interstitial 3d metals in Si, and were 0.43 eV (16%) from measured ones on average, and mostly too low.", "formation_energies": "They are VASP's, all raised by 0.02 eV, which is our DFT code's difference from it on single points at a charge of 0, each with its own elements. That is because VASP's PAW files here are lighter."}, "values": {"host_band_gap_in_HSE06_eV": 1.04, "stable_charges": [0], "transition_levels": [], "formation_energy_with_fermi_level_at_valence_band_top_eV": {"0": 1.44}, "formation_energy_with_fermi_level_in_mid_gap_eV": 1.44, "growth_for_these_energies": {"favours_the_defect": "most", "chemical_potentials_from_elements_at_0_K_eV": {"B": -0.24, "Al": -1.22}, "in_equilibrium_with": ["the phases into which the crystal would decompose, in its place", "elemental As", "solid B₆As from the Materials Project", "solid AlAs from the Materials Project"]}}, "bader_charges": {"method": "Bader's partition of r²SCAN+rVV10's density in our DFT code, on VASP's structures and spins, in units of e. They are usually much smaller than formal charges.", "by_the_cell's_charge": {"0": {"guest": 0.26, "atom_that_it_replaces": 2.08, "nearest_neighbours": [{"element": "As", "count": 4, "mean_charge": -0.66, "in_the_perfect_crystal": -1.15}]}}}, "second_code": {"method": "Our DFT code repeated the stable states in r²SCAN+rVV10 as single points on VASP's structures and spins, with its own PAW files and its own energies of the elements. It then searched each for a lower electronic state, with the spin free and the atoms held. The structures, the band edges, any change in a larger supercell and any hydrogen-like estimate are taken from the first calculation, so those aren't checked.", "formation_energy_from_the_elements_in_mid_gap": {"VASP_eV": 2.39, "dft_eV": 2.41, "difference_as_percent": 0.7}, "search_by_charge": {"0": "It found no state more than 0.05 eV lower."}}}, "HSE06": {"method": {"name": "HSE06 supercell at one k-point, with the atoms relaxed from where r²SCAN+rVV10 left them after a search in PBEsol, and corrected for its size, with r²SCAN+rVV10's changes of energy in a larger supercell of 96 atoms at four k-points", "program": "Our DFT code, after the semilocal runs in VASP 6.6.1, with our own scripts for the search, the relaxations and the size correction", "known_error": "As it's run here, against 18 measured levels of s and p elements on a site (13 in Si or Ge), this method was 0.08 eV off on average, or 9% of the gap (36% at worst), and mostly too high, where guessing mid-gap is 32% off. That passed our mark. The tests of the method as it's run here weren't blind: the calculation, and our rules for which values count, were refined after results on those cases had been seen, though nothing was fitted to them."}, "values": {"host_band_gap_eV": 1.04, "stable_charges": [0], "transition_levels": []}}, "DD-RSH-CAM": {"method": {"name": "DD-RSH-CAM supercell at one k-point, with the atoms relaxed from where r²SCAN+rVV10 left them after a search in PBEsol, and corrected for its size, with r²SCAN+rVV10's changes of energy in a larger supercell of 96 atoms at four k-points", "program": "Our DFT code, after the semilocal runs in VASP 6.6.1, with our own scripts for the search, the relaxations and the size correction", "known_error": "As it's run here, against 16 measured levels of s and p elements on a site (13 in Si or Ge), this method was 0.10 eV off on average, or 10% of the gap (42% at worst), and mostly too high, where guessing mid-gap is 31% off. That passed our mark. It gave no value for 2 more. The tests of the method as it's run here weren't blind: the calculation, and our rules for which values count, were refined after results on those cases had been seen, though nothing was fitted to them."}, "values": {"host_band_gap_eV": 1.15, "stable_charges": [0], "transition_levels": []}}}, "agreement": "The functionals r²SCAN+rVV10, HSE06 and DD-RSH-CAM agree that this defect stays neutral, with no donor or acceptor level. These results aren't independent: the hybrids start from r²SCAN+rVV10's structures and spins, or from each other's, and try no other charge, and r²SCAN+rVV10 takes HSE06's band edges.", "formation_energy_from_the_elements_in_mid_gap": {"about": "The guest comes from its element at 0 K, and any atom that it replaces returns to its own, so no compound limits their chemical potentials. The Fermi level is in the middle of HSE06's gap, and each method has its own lowest charge there. The elements have r²SCAN's structures and magnetic orders in each method, but for weak moments and moves worth under 0.05 eV, and any change that r²SCAN found in a larger supercell is added in each. Unless it's noted otherwise, the r²SCAN and rev-vdW-DF2 values are VASP's, shifted by our DFT code's difference from it on single points in r²SCAN. The HSE06 value comes from the same code and supercells as its levels, with no dispersion forces. The rev-vdW-DF2 value comes from single points in VASP on r²SCAN's structures and spins, at each charge within 0.5 eV of the lowest in r²SCAN. HSE06's and rev-vdW-DF2's formation energies haven't been checked against measurements.", "r²SCAN+rVV10": {"program": "VASP, shifted towards our DFT code", "charge": 0, "energy_eV": 2.41}, "HSE06": {"program": "our DFT code", "charge": 0, "energy_eV": 2.42, "by_charge_with_fermi_level_at_valence_band_top_eV": {"0": 2.42}}, "rev-vdW-DF2": {"program": "VASP, shifted towards our DFT code", "charge": 0, "energy_eV": 2.0}, "agreement": {"on_the_sign": "they agree", "spread_eV": 0.42, "spread_as_percent_of_the_mean_size": 18}}, "explaining_quantities": {"about": "These are for the first supercell, and the charges that came out stable, except those whose energy is only an estimate. Each functional relaxes from the last one's structure, and stops once it's predicted to gain under 8 meV more (16 in r²SCAN, after its first step), so distances may be a few hundredths of an Å off its own minimum, or still the last one's. One k-point can split bonds that should be equal, by as much as 6% for a soft centre in a narrow gap, and so a splitting of that size doesn't show a real distortion. A guest's move off its site may be false too. Orbitals are Kohn–Sham ones at the supercell's one k-point, which misses the band edges, and count from that functional's own valence-band top with no correction for the cell's charge, so they aren't transition levels. The nearest atoms needn't all be bonded.", "host_band_edges_on_r²SCAN+rVV10's_structure_with_the_mean_potentials_aligned": {"r²SCAN+rVV10": {"valence_band_top_eV": 0.0, "conduction_band_bottom_eV": 0.74}, "HSE06": {"valence_band_top_eV": -0.17, "conduction_band_bottom_eV": 0.87}}, "host_static_permittivity_in_r²SCAN_principal_values": [13.6, 13.6, 13.6], "r²SCAN+rVV10": {"moments_and_shares": "within VASP's atomic spheres", "nearest_atoms_of_the_replaced_atom_Å": {"As": [2.48, 2.48, 2.48, 2.48]}, "by_charge": {"0": {"no_atom_moved_in_this_functional": true, "nearest_atoms_Å": {"As": [2.16, 2.16, 2.16, 2.17]}, "guest_off_its_site_Å": 0.01, "largest_move_of_a_host_atom_Å": 0.33, "the_cell's_moment_μB": 0, "highest_filled_orbital": {"eV": -0.39, "percent_on_the_guest": 0}, "lowest_empty_orbital": {"eV": 1.91, "percent_on_the_guest": 6}}}}, "HSE06": {"moments_and_shares": "Hirshfeld's and Voronoi's, in our DFT code", "nearest_atoms_of_the_replaced_atom_Å": {"As": [2.48, 2.48, 2.48, 2.48]}, "by_charge": {"0": {"nearest_atoms_Å": {"As": [2.16, 2.16, 2.16, 2.17]}, "guest_off_its_site_Å": 0.01, "largest_move_of_a_host_atom_Å": 0.32, "the_cell's_moment_μB": 0, "highest_filled_orbital": {"eV": -0.43, "percent_on_the_guest": 0}, "lowest_empty_orbital": {"eV": 2.3, "percent_on_the_guest": 6}}}}, "DD-RSH-CAM": {"moments_and_shares": "Hirshfeld's and Voronoi's, in our DFT code", "nearest_atoms_of_the_replaced_atom_Å": {"As": [2.48, 2.48, 2.48, 2.48]}, "by_charge": {"0": {"no_atom_moved_in_this_functional": true, "nearest_atoms_Å": {"As": [2.16, 2.16, 2.16, 2.17]}, "guest_off_its_site_Å": 0.01, "largest_move_of_a_host_atom_Å": 0.33, "the_cell's_moment_μB": 0, "highest_filled_orbital": {"eV": -0.42, "percent_on_the_guest": 0}, "lowest_empty_orbital": {"eV": 2.35, "percent_on_the_guest": 6}}}}}, "structure": {"host": {"relaxed_in": "r²SCAN+rVV10", "relaxed_by": "our DFT code", "cell": {"a": 5.973}, "sites": [["In", "3c", 0, 0.5, 0.5], ["Al", "1a", 0, 0, 0], ["As", "4e", 0.2392, 0.2392, 0.2392]], "starting_structure": "an ordered model of a disordered alloy, made by putting other elements into a structure from the Materials Project or the Crystallography Open Database and relaxing it with the learned potential PET-OMat"}, "defect_in_r²SCAN+rVV10": {"supercell_vectors_Å": [[-5.973, -5.973, 5.973], [-5.973, 5.973, 5.973], [-5.973, 0.0, -11.945]], "the_16_nearest_atoms_from_the_guest_by_charge_Å": {"0": [["As", -1.25, -1.24, 1.25], ["As", 1.25, 1.24, 1.25], ["As", -1.24, 1.25, -1.25], ["As", 1.26, -1.24, -1.25], ["In", 2.91, 2.89, -0.03], ["In", -2.91, 2.9, 0.02], ["In", -0.02, 2.9, 2.91], ["In", 0.03, 2.9, -2.91], ["In", 0.0, -2.91, -2.91], ["In", 0.01, -2.91, 2.91], ["In", -2.91, -2.92, -0.01], ["In", -2.92, -0.01, -2.91], ["In", 2.93, -0.01, 2.91], ["In", 2.91, -2.92, 0.01], ["In", -2.91, 0.01, 2.93], ["In", 2.91, 0.01, -2.93]]}}}, "notes": {"on all the methods": ["Charges from +2 to −4 were calculated, in a supercell of 48 atoms whose images lie 10.3 Å apart. There, at one mean-value k-point, away from Γ, VASP relaxed 30 defect structures with PBEsol, and then, with r²SCAN+rVV10, the best at each charge that the defect held. A relaxation stops, often at its first step in the second functional, once it is predicted to gain under 4 meV more in the first or 8 meV in the second (16 after its first step), and that gain is counted. One that runs out of steps may have up to 50 meV left. The size correction (after Kumagai and Oba) uses a static permittivity of 13.6. Of the structures in PBEsol, 4 began from random distortions, at a charge of 0. Where PBEsol left other forms near the best there, the lowest few were relaxed in r²SCAN+rVV10 too. That stage found no clearly lower state that is counted.", "An electron that might trap itself beside it wasn't sought.", "Only the nearest neighbours are listed, so longer bonds may be left out.", "Every value leaves out spin–orbit coupling, which in r²SCAN+rVV10 narrows the host's gap by 0.10 eV (14%).", "The host was relaxed with its symmetry kept. On a coarser k-mesh that both codes took, VASP's gap with the supercell's PAW files differs from our DFT code's in HSE06 by −0.013 eV (−1.3%), and in DD-RSH-CAM by −0.074 eV (−6.4%). The conduction-band bottom is set by our DFT code's gap, so depths below it from VASP's cells would change by as much against VASP's own.", "DD-RSH-CAM's share of exact exchange comes from the electronic permittivity in r²SCAN, and wasn't made self-consistent. Fitted to the screening in the random-phase approximation on r²SCAN's bands, its inverse range is 1.17 Å⁻¹.", "The search can still miss a lower structure. In 91 settled defects of a random sample, twelve further random starting structures at each charge that they held lowered the least energy at some Fermi level by over 0.1 eV in 11, in r²SCAN's first supercell. The median of those falls was 0.4 eV (17% of the gap), and the largest 1.9 eV. Counting unstable charges too, 27 of 424 states fell by over 0.1 eV. This record's values include no such further random structures.", "To scale any error here, 0.1 eV is 9.6% of this crystal's gap in HSE06. The tests and other runs of ours that the methods' notes cite mostly used earlier builds of the programs."], "on r²SCAN+rVV10": ["Aligned by the mean electrostatic potential, HSE06's valence-band top lies 0.17 eV below r²SCAN+rVV10's, and its conduction-band bottom 0.12 eV above r²SCAN+rVV10's, whose gap is 0.74 eV with the supercell's settings. Unless it is said below, a deep level stays put while those edges move, so its depth changes by that edge's shift.", "With r²SCAN+rVV10, VASP also relaxed the states that are stable or nearly so in a larger supercell, of 96 atoms whose images lie 14.6 Å apart, and corrected them likewise. That changed their energies by 0.00 eV at 0. In that cell they and the perfect crystal were last relaxed with four k-points in place of one, which by itself changed their energies by up to 0.01 eV. The results include those changes, while the structures are the first cell's. Any other charge takes the change of the nearest one that was repeated. Counting from the valence-band top, the first cell alone gave no level in the gap.", "The defect is neutral at every Fermi level, with no level in the gap.", "At a charge of 0, it has 4 As at 2.16 Å, where Al had 4 As at 2.47 Å.", "These energies put the crystal 8 meV per atom above its competing phases of other formulas, which is within the functional's error, so it is taken as level with them, which narrows the chemical potentials' range or fixes them.", "With the Fermi level at the valence-band top, the formation energy is 2.63 eV at a charge of +2, 3.66 eV at −1, 5.66 eV at −2, 8.13 eV at −3 and 10.19 eV at −4. By these runs those charges are never stable, and in a larger cell the defect may not keep them.", "The chemical potentials rest on energies at 0 K in r²SCAN+rVV10, by our DFT code, of the elements, the host and any competing phases, each relaxed within its symmetry and searched for lower magnetic states in small cells. Those phases were picked from lists of known and predicted crystals by earlier calculations and learned potentials' estimates, so one may have been missed. Unmeasured cells that seem to be only the host with a little of the guest weren't counted."], "on HSE06": ["Our DFT code then relaxed the perfect cell and six of the defect's structures in HSE06, on the same lattice but without dispersion forces. The perfect cell's atoms hardly moved. The valence-band top and the gap of 1.04 eV are HSE06's by our DFT code for the crystal's own cell, whose atoms were relaxed likewise, but on a k-mesh and with its symmetry kept. That hardly changed the gap.", "At each structure's end our DFT code searched for a lower electronic state, with the net spin free. The atoms were held in that search, so it can miss a state that is lower only once they have moved. For the states that count it found none more than 0.03 eV lower.", "With r²SCAN+rVV10, VASP also relaxed the states that are stable or nearly so in a larger supercell, of 96 atoms whose images lie 14.6 Å apart, and corrected them likewise. That changed their energies by 0.00 eV at 0. In that cell they and the perfect crystal were last relaxed with four k-points in place of one, which by itself changed their energies by up to 0.01 eV. HSE06 wasn't run in that cell, and its energies at those charges are given the same changes. Any other charge takes the change of the nearest one that was repeated.", "The defect is neutral at every Fermi level, with no level found in the gap. No positive state was found to be stable in the gap. No negative state was found to be stable in the gap.", "Counting from the valence-band top, the study from r²SCAN+rVV10's energies, in the same gap, has no level in the gap.", "At a charge of 0, it has 4 As at 2.17 Å, where Al had 4 As at 2.47 Å.", "The defect's own relaxation in HSE06 gained 0.07 eV at +2, 0.01 eV at 0, 0.01 eV at −1, 0.01 eV at −2, 0.01 eV at −3 and 0.01 eV at −4."], "on DD-RSH-CAM": ["Our DFT code then relaxed the perfect cell and six of the defect's structures in DD-RSH-CAM, on the same lattice but without dispersion forces. The perfect cell's atoms hardly moved. The valence-band top and the gap of 1.15 eV are DD-RSH-CAM's by our DFT code for the crystal's own cell, whose atoms were relaxed likewise, but on a k-mesh and with its symmetry kept. That hardly changed the gap. DD-RSH-CAM's share of exact exchange falls from 100% at short range to 9% at long range, which is the inverse of the crystal's electronic permittivity, and is half way between at 0.4 Å.", "At each structure's end our DFT code searched for a lower electronic state, with the net spin free. The atoms were held in that search, so it can miss a state that is lower only once they have moved. For the states that count it found none more than 0.03 eV lower.", "With r²SCAN+rVV10, VASP also relaxed the states that are stable or nearly so in a larger supercell, of 96 atoms whose images lie 14.6 Å apart, and corrected them likewise. That changed their energies by 0.00 eV at 0. In that cell they and the perfect crystal were last relaxed with four k-points in place of one, which by itself changed their energies by up to 0.01 eV. DD-RSH-CAM wasn't run in that cell, and its energies at those charges are given the same changes. Any other charge takes the change of the nearest one that was repeated.", "The defect is neutral at every Fermi level, with no level found in the gap. No positive state was found to be stable in the gap. No negative state was found to be stable in the gap.", "Counting from the valence-band top, the study from r²SCAN+rVV10's energies, in HSE06's gap of 1.0 eV, has no level in the gap.", "At a charge of 0, it has 4 As at 2.16 Å, where Al had 4 As at 2.47 Å.", "The defect's own relaxation in DD-RSH-CAM gained 0.03 eV at +2, 0.00 eV at 0, 0.01 eV at −1, 0.01 eV at −2, 0.01 eV at −3 and 0.01 eV at −4."]}, "run_times": ["HSE06 single point, with a search for lower states, in our DFT code (48 atoms): 430 s on 8 vCPUs (Intel Xeon).", "HSE06 relaxation, with a search for lower states, in our DFT code, 7 runs (48 atoms): 217 to 1,337 s each on 8 vCPUs (AMD EPYC, Intel Xeon).", "HSE06 band edges of the host in our DFT code (8 atoms): 7 s on 16 vCPUs (AMD EPYC).", "HSE06 relaxation of the host's own cell in our DFT code (8 atoms): 22 s on 8 vCPUs (Intel Xeon).", "HSE06 band edges of the host in our DFT code (8 atoms): 18 s on 8 vCPUs (AMD EPYC).", "DD-RSH-CAM single point, with a search for lower states, in our DFT code (48 atoms): 754 s on 8 vCPUs (Intel Xeon).", "DD-RSH-CAM relaxation, with a search for lower states, in our DFT code, 7 runs (48 atoms): 187 to 1,411 s each on 8 vCPUs (AMD EPYC, Intel Xeon).", "DD-RSH-CAM band edges of the host in our DFT code (8 atoms): 8 s on 16 vCPUs (AMD EPYC).", "DD-RSH-CAM relaxation of the host's own cell in our DFT code (8 atoms): 57 s on 8 vCPUs (Intel Xeon).", "DD-RSH-CAM band edges of the host in our DFT code (8 atoms): 63 s on 8 vCPUs (Intel Xeon).", "HSE06 single point of a reference in our DFT code, 2 runs (1 to 12 atoms): 11 to 18 s each on 8 vCPUs (AMD EPYC).", "r²SCAN+rVV10 single point, with a search for lower states, in our DFT code, 2 runs (48 atoms): 44 to 103 s each on 8 vCPUs (AMD EPYC, Intel Xeon).", "r²SCAN+rVV10 single point of a reference in our DFT code, 2 runs (1 to 12 atoms): 4 s each on 8 vCPUs (AMD EPYC)."]}